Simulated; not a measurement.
{"formula": "Hf4SiN2", "space_group": "Cmcm", "property": "orbital make-up of the electronic states", "method": {"name": "r²SCAN, with Löwdin's projections of the states", "program": "our DFT code", "known_error": "In our tests on 61 crystals, our DFT code and VASP agreed within 0.05 eV on a centre and 1 point on a share nine times in ten, but another choice of orbitals often changes a share by 10 to 60% of itself, and typically moves a centre by 0.1 eV, or by 0.3 for an early metal's d and 0.7 for a metal's p."}, "notes": ["Our DFT code projects the states on free atoms' orbitals, made orthogonal by Löwdin's method, and our own script averages over energy, so counts and shares are approximate.", "A shell's centre is the mean energy of the middle 80% of its filled states, over all its element's atoms, and its marks are the means around their 10% and 90% points. Its count includes its share of the bonds, so a formally empty shell has one too.", "What a shell has below the lowest energy that is counted, as in the 2s bands of N, O and F, is left out, so its count can be short.", "Energies are from the Fermi level, and states are counted down to −12 eV. A shell may have gaps between its marks, so its centre is a mean and needn't be a level. Weight in a distant band can pull a mark far out, and the centre too.", "Densities of states are of both spins, and are converged to about 5%, except beside narrow peaks and in dips. Those at the Fermi level are averaged over about 0.1 eV, so beside a steep edge they take in its tail.", "The rest of the states lies in shells that aren't named, such as most elements' outer s, or in no orbital, as between the atoms. Most metals' empty p shells aren't projected on, so their neighbours' counts and shares take in part of that weight.", "These states are calculated without spin–orbit coupling, which would split Hf 5d."], "structure": {"cell": {"a": 3.369, "b": 10.813, "c": 11.276}, "sites": [["Hf", "4a", 0, 0, 0], ["Hf", "4c", 0, 0.423, 0.25], ["Hf", "8f", 0, 0.27, 0.6099], ["Si", "4c", 0, 0.105, 0.25], ["N", "8f", 0, 0.3649, 0.0622]], "relaxed_in": "r²SCAN", "starting_structure": "a calculated one from the Alexandria database"}, "values": {"filled_shells": {"Hf 5d": {"electrons_per_atom": 2.8, "centre_eV": -3.17, "lower_mark_eV": -6.8, "upper_mark_eV": -0.6}, "Si 3p": {"electrons_per_atom": 3.0, "centre_eV": -3.54, "lower_mark_eV": -5.7, "upper_mark_eV": -1.8}, "N 2p": {"electrons_per_atom": 4.1, "centre_eV": -5.45, "lower_mark_eV": -6.8, "upper_mark_eV": -3.8}}, "states_at_the_fermi_level_per_eV_per_atom": 0.38, "mean_states_per_eV_per_atom_in_ranges_from_the_fermi_level": {"−1.5 to 0 eV": 0.41, "−0.3 to 0 eV": 0.32, "0 to 0.3 eV": 0.39, "0 to 1.5 eV": 0.41}, "shares_at_the_fermi_level_percent": {"Hf 5d": 82, "N 2p": 7, "Si 3p": 3, "the rest": 8}, "states_at_the_fermi_level_per_eV_per_atom_of_its_element": {"Hf 5d": 0.54, "Si 3p": 0.085, "N 2p": 0.086}}, "ground_state": {"method": "r²SCAN", "program": "our DFT code", "energy_above_hull_meV_per_atom": 85, "magnetic_order": "none"}, "notes_on_the_results": {"notes": ["Within 1.5 eV of the Fermi level the density of states, per eV and atom and averaged over about 0.1 eV, is highest (0.64) at −1.30 eV. It stays above half of that from −2.18 to −0.58 eV, which reaches beyond those 1.5 eV. Within 1.5 eV of the Fermi level it is lowest (0.25) at −0.35 eV."]}, "run_times": {"this_property": ["Our DFT code, r²SCAN single point with density of states (14 atoms, 484 k-points, 2,400-point k-mesh for the density of states): 62 s on 16 vCPUs (AMD EPYC)."]}}